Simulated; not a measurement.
{"film": "amorphous In–Zn oxide (In:Zn = 1:1)", "defect": "an oxygen vacancy", "series": "Oxygen vacancies in amorphous In–Zn oxide (In:Zn = 1:1), from site to site", "method": "Plane-wave PAW DFT in our DFT code, at the one k-point (¼, ¼, ¼) and at the film's own fixed lattice. r²SCAN found the structures, with the middle of a smooth cutoff at 330 eV in the searches and then at 540 eV. HSE06, DD-PBE0 and HISS are single points at those structures, at 510 eV. DD-PBE0 has 1/ε∞ = 0.248 of exact exchange, by the film's calculated ε∞, and HISS is a double range-separated hybrid. An even number of electrons was relaxed without spin, and then tested for a lower magnetic state in r²SCAN, but in the hybrids only at saddles with a narrow gap. \"HSE06, relaxed\" is no single point, but has each structure converged again in HSE06. At each charge DFT relaxed starting structures about the site, and for a full shell that stayed there a learned potential proposed more. The lowest form at the site was taken, which needn't be the lowest in the cell. Where hops were searched, it then settled, step by step, into any lower minimum that it reaches with its electrons kept, either over less than 0.2 eV or, if that minimum is no hop away, by a way no higher than its lowest hop. Values are for the settled form unless they say otherwise. A vacancy lies at that O site of the perfect film which is left over when all O are matched to those by the least movement, so it can move while trapped electrons stay on some of the same metals. An ionised one often settles at another site, and its main level then includes that move. Annealing, which wasn't done, would let an ionised one find lower sites and the glass close up further about it, and so raise its levels. A formation energy has the Fermi level at the conduction edge, counts O from ½O₂ and H from ½H₂ at rest, and has Kumagai and Oba's correction for a charge's images. A level (q/q′) is the Fermi level at which those charges tie. Levels are counted from the same method's conduction edge in the perfect cell, with its atoms at rest, so a negative one is in the gap and a positive one in the band. That edge is at Γ, from a 2×2×2 mesh. Electrons that spread over more than a quarter of the atoms are the band's, and give no value. Atoms' shares and charges, lengths and harmonic wavenumbers are r²SCAN's. A free energy adds the ideal gas and three modes for each atom that comes or goes, and no other change in the film's vibrations or edges. To see whether the glass itself had relaxed, each full shell's form was undone, with any missing O put back in the best of up to 25 holes. A form one hop away wasn't, and may include such a gain. It's the end of one of the lowest few hops, and others may end lower. In, Ga and Zn count as bonded to O within 2.65, 2.35 and 2.5 Å, and to H within 2.45, 2.2 and 2.25. A bond to O is broken or made if it passes that by 0.15 Å on both sides. Coordinates are in Å from the O, the vacant site, the H or the middle of two H.", "film's_making": "The film is modelled by 7 cubic, periodic and stoichiometric cells of 162 atoms, with no surface and no hydrogen of their own. A learned potential cooled each from a melt, at 10 K/ps from 1,900 to 700 K, at no pressure. 5 more of this film's cells were dropped for beginning to crystallise. r²SCAN relaxed the cells to zero pressure, though a cube keeps a shear stress of about 1 GPa, and aged them: it put a vacancy (neutral, and +2) or a proton at each O, or a hydride beside each metal atom, relaxed, undid that and relaxed again, and kept any form that was over 0.04 eV lower with no O–O or metal–metal bond. A wider search can still find lower ones. A sputtered or ALD film isn't made so, and its structure may differ.", "known_errors": "At 34 sites r²SCAN's search was repeated with twice the effort and another seed. Of their 60 forms, 49 kept their energy within 0.05 eV. Seven came out lower, by up to 0.4 eV (about 30% of r²SCAN's gap), and four higher, by up to 0.75. Forms in five compositions were relaxed again in cells eight times as large, in r²SCAN at the lower cutoff and with no new search. Some bare vacancies then gave their electrons to the band, and fell by 0.4 to 1.5 eV (30% of r²SCAN's gap or more), so the small cell can hold forms that a film wouldn't. They were all three neutral ones whose filled level lay within 0.3 eV of the conduction edge, three of 13 from there to 0.7, and seven of nine at +1 within 0.6, but none of 13 deeper forms. With electrons kept at the defect, 39 levels moved by 0.05 eV (root mean square; 4% of that gap), and 81 formation energies by 0.06, but 20 others, in which more than five atoms move over 0.5 Å, by 0.18 (15%). At the same structures, 16 r²SCAN levels differed in VASP by 0.04 eV, and 40 formation energies by 0.07 (root mean squares; 3 and 5% of the gap). From each method's conduction edge, 29 levels lay on average 0.57 eV higher in r²SCAN than in the RPA with G₀W₀'s edge, and 0.40 higher in HSE06 (19 and 14% of G₀W₀'s gap). DD-PBE0's and HISS's differed from the RPA's by 2 and 5% of it (root mean squares), though their gaps are 17% wider. Where the ionised vacancy barely stays at its site, how far it settles depends on the search. ", "lab_check": "We found no measured thermodynamic level or formation energy of this defect in an amorphous film, so those and their trends with composition are unchecked. In crystalline ZnO, each method makes the vacancy deep, with no stable +1 charge, as is observed. Its filled level's depth there was 32% (1.0 eV) less than its absorption peak's energy in HSE06, which misses our bar of 0.8 eV, and 9 to 11% less in DD-PBE0 and HISS. With no bar set, 53 neutral vacancies' filled levels in amorphous InGaZnO₄ were compared with the mean optical depths of states in two sorts of transistor, which were put down to vacancies only by comparison with DFT. On average HSE06's were 17 and 31% too shallow, DD-PBE0's 36 and 13% too deep, and HISS's within 15%. HSE06's gap of amorphous InGaZnO₄ is 21% under measured ones, and DD-PBE0's and HISS's are 8 to 9% over.", "cell": {"atoms": "In36 Zn36 O90", "side_Å": 12.78, "film's_density_g/cm³": 6.32}, "site": "cell 6, site 82 (In3), an O that was chosen at random, apart from its cell's others, but its defect then led to a lower form of the cell, in which it needn't be a typical one", "that_O_in_the_perfect_film": {"its_metals_(and_how_many_O_each_has)": "In at 2.10 Å (6 O), In at 2.11 Å (5 O), In at 2.15 Å (6 O)", "Bader_charge_e": -1.29, "electron's_potential_energy_over_the_mean_at_O_eV": 0.22, "atoms_within_3.5_Å_xyz": "O 0.00 0.00 0.00; In -1.13 1.18 -1.31; In 0.94 -1.04 -1.57; In 0.02 -0.42 2.11; O -0.69 -0.41 -2.78; O 2.28 -2.06 -0.34; O -0.38 1.63 2.67; O 1.04 -2.23 1.97; O 0.61 2.62 -1.66; Zn -3.06 -0.15 0.97; O -1.97 -1.20 2.25; O -1.68 2.88 0.02; O 2.21 0.25 2.50; O -3.20 0.48 -0.93; Zn 2.82 -1.39 1.37; In 2.53 1.85 -1.55"}, "cell's_gap_eV": {"r²SCAN": 0.93, "HSE06": 2.01, "DD-PBE0": 2.68, "HISS": 2.87, "HSE06, relaxed": 2.09}, "calculated_static_permittivity_in_the_correction": 14.6, "charges": [{"charge": "+2", "starting_structures": "29, of which 6 went to another place or bonding", "has_settled_at_another_O_site": {"its_metals_(and_how_many_O_each_has)": "In at 2.07 Å (5 O), In at 2.20 Å (5 O), In at 2.26 Å (6 O), In at 2.29 Å (6 O)", "Bader_charge_e": -1.28, "electron's_potential_energy_over_the_mean_at_O_eV": 0.1}, "from_the_chosen_site_Å": 3.16, "film's_change": {"furthest_move": "O by 3.53 Å", "move_over_0.5_Å": "4 O and 2 In", "bonds_broken": "4 In–O", "bonds_made": "6 In–O"}, "atoms_within_3.5_Å_xyz": "O 0.47 -1.50 -0.34; In 2.08 -0.61 0.41; In -1.68 -1.56 0.41; In -1.02 1.28 -1.69; O -0.76 2.26 0.26; O 1.25 0.35 2.17; O -2.08 -0.51 -1.38; O -2.12 0.15 1.72; In -0.53 1.49 2.27; O 0.06 -0.06 -2.97; Zn -0.84 -1.74 -2.53; O 2.98 0.35 -1.30; Zn 1.76 0.84 -2.69; O 0.62 2.57 -2.21", "formation_energy_eV": {"r²SCAN": 2.07, "HSE06": 2.15, "DD-PBE0": 2.76, "HISS": 3.13, "HSE06, relaxed": 2.2}, "of_which_the_images'_correction_in_r²SCAN_eV": 0.38, "a_lower_form_one_hop_away": {"hop": "the vacancy moves", "barrier_in_r²SCAN_eV": 0.68, "formation_energy_eV": {"r²SCAN": 2.01, "HSE06": 2.09, "DD-PBE0": 2.69, "HISS": 3.03, "HSE06, relaxed": 2.16}}, "formation_energy_at_the_chosen_site,_before_it_settles_eV": {"r²SCAN": 2.87, "HSE06": 3.15, "DD-PBE0": 3.76, "HISS": 4.45, "HSE06, relaxed": 3.18}}, {"charge": "+1", "starting_structures": "4, of which 3 gave electrons to the conduction band", "trapped_electrons": {"of_the_highest_filled_level": "In with 4 O has 16% (and gains 0.33 e), In with 5 O has 12% (and gains 0.23 e)", "closest_of_those_metals": "In–In at 3.11 Å, against 3.05 in the perfect film"}, "film's_change": {"furthest_move": "O by 0.34 Å", "bonds_broken": "1 Zn–O"}, "trapped_electrons'_Kohn–Sham_level_eV": {"r²SCAN": -0.26, "HSE06": -0.67, "DD-PBE0": -1.3, "HISS": -1.12, "HSE06, relaxed": -0.71}, "formation_energy_eV": {"r²SCAN": 3.62, "HSE06": 3.61, "DD-PBE0": 3.93, "HISS": 4.39, "HSE06, relaxed": 3.64}, "of_which_the_images'_correction_in_r²SCAN_eV": 0.12}, {"charge": "0", "starting_structures": "31, of which 9 gave electrons to the conduction band", "trapped_electrons": {"of_the_highest_filled_level": "In with 5 O has 17% (and gains 0.56 e), In with 4 O has 6% (and gains 0.22 e), In with 5 O has 5% (and gains 0.18 e)", "closest_of_those_metals": "In–In at 3.15 Å, against 3.05 in the perfect film"}, "film's_change": {"furthest_move": "In by 0.89 Å", "move_over_0.5_Å": "2 In and 2 O", "bonds_made": "2 In–O and 1 Zn–O"}, "atoms_within_3.5_Å_xyz": "In -1.03 1.07 -1.28; In 0.00 -0.42 2.27; In 1.32 -0.83 -2.14; O 2.05 -1.90 -0.50; O -0.55 -0.41 -2.92; O 1.04 -2.17 1.89; O 0.67 2.57 -1.65; O -0.40 1.62 2.65; Zn -3.06 -0.13 0.95; O -1.96 -1.20 2.23; Zn 2.80 -1.24 1.20; O -1.67 2.85 0.01; O 2.17 0.27 2.50; O -3.19 0.46 -0.97; Zn 0.60 -3.32 0.45", "trapped_electrons'_Kohn–Sham_level_eV": {"r²SCAN": 0.05, "HSE06": -0.26, "DD-PBE0": -0.84, "HISS": -0.5, "HSE06, relaxed": -0.51}, "formation_energy_eV": {"r²SCAN": 3.62, "HSE06": 3.57, "DD-PBE0": 3.61, "HISS": 4.3, "HSE06, relaxed": 3.54}, "a_lower_form_one_hop_away": {"hop": "the vacancy moves", "barrier_in_r²SCAN_eV": 1.56, "formation_energy_eV": {"r²SCAN": 3.49, "HSE06": 3.39, "DD-PBE0": 3.4, "HISS": 4.04}}}], "level_(+2/0)_from_the_conduction_edge_eV": {"r²SCAN": 0.77, "HSE06": 0.71, "DD-PBE0": 0.42, "HISS": 0.58, "HSE06, relaxed": 0.67}, "that_level_with_the_lower_forms_one_hop_away_eV": {"r²SCAN": 0.74, "HSE06": 0.65, "DD-PBE0": 0.36, "HISS": 0.5}, "stable_charge_at_the_conduction_edge,_before_any_hop": {"r²SCAN": "+2", "HSE06": "+2", "DD-PBE0": "+2", "HISS": "+2", "HSE06, relaxed": "+2"}, "those_methods_agree_on_it": true, "levels_with_every_charge_at_the_chosen_site_eV": {"(+2/0)": {"r²SCAN": 0.37, "HSE06": 0.21, "DD-PBE0": -0.07, "HISS": -0.07, "HSE06, relaxed": 0.18}, "(+2/+1)": {"r²SCAN": 0.76, "HSE06": 0.45, "DD-PBE0": 0.17, "HISS": -0.05, "HSE06, relaxed": 0.46}, "(+1/0)": {"r²SCAN": -0.01, "HSE06": -0.04, "DD-PBE0": -0.32, "HISS": -0.1, "HSE06, relaxed": -0.09}}, "correlation_energy_U_there,_the_second_electron's_level_less_the_first's_eV": {"r²SCAN": -0.76, "HSE06": -0.49, "DD-PBE0": -0.49, "HISS": -0.05, "HSE06, relaxed": -0.55}, "notes": ["Adding this defect and undoing it lowered the cell by 0.08 eV in r²SCAN, so the search began again from the lower cell, in which the chosen O may have moved, and all values are counted from that.", "At charge +1, in r²SCAN, the highest filled level lies over the conduction edge or within 0.6 eV of it, so in a larger cell the band may take its electrons.", "At charge 0, in r²SCAN and HSE06, the highest filled level lies over the conduction edge or within 0.3 eV of it, so in a larger cell the band may take its electrons.", "At charge 0, r²SCAN's search found a way under 0.2 eV high on which it gives electrons to the conduction band."], "note_on_the_runs": "A run of rough relaxations has up to four, with the time of all and the steps of the longest.", "run_times": ["rough r²SCAN relaxations of a search, in our DFT code, 44 runs (161 to 162 atoms): 28 to 524 s each on 8 vCPUs (AMD EPYC, Intel Xeon).", "relaxations with a learned potential, and not DFT, 4 runs (161 atoms): 6 to 8 s each on one shared H100.", "r²SCAN relaxation and single point, in our DFT code, 6 runs (161 to 162 atoms): 157 to 418 s each on 8 vCPUs (AMD EPYC, Intel Xeon).", "rough r²SCAN relaxations of a search, in our DFT code, 36 runs (161 to 162 atoms): 67 to 1,685 s each on 4 vCPUs (AMD EPYC, Intel Xeon).", "single points in HSE06, DD-PBE0, HISS, with the search for lower states, in our DFT code, 4 runs (161 to 162 atoms): 45 to 57 s each on one H100.", "HSE06 relaxation and single point, in our DFT code, 4 runs (161 to 162 atoms): 23 to 29 s each on one H100.", "single points in HSE06, DD-PBE0, HISS, with the search for lower states, in our DFT code (161 atoms): 4,222 s on 16 vCPUs (AMD EPYC).", "HSE06 relaxation and single point, in our DFT code (161 atoms): 1,909 s on 16 vCPUs (AMD EPYC).", "the molecule O₂ in each method, in our DFT code (2 atoms): 44 s on one H200.", "r²SCAN force constants by finite differences, in our DFT code (162 atoms): 155 s on 8 vCPUs (AMD EPYC).", "single points in r²SCAN, HSE06, DD-PBE0, HISS, with the search for lower states, in our DFT code (162 atoms): 124 s on one H100.", "single points in HSE06, with the search for lower states, in our DFT code (162 atoms): 39 s on one H100."]}